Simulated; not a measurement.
{"formula": "TlPmCdCl6", "space_group": "P-31c", "property": "relaxed structure and formation energy", "method": {"name": "r²SCAN+rVV10", "program": "our DFT code"}, "notes": ["A learned potential took the relaxation's first steps, and DFT finished it. No distortion of lower symmetry was looked for, except any that an order of spins or orbitals brings, so the crystal may be unstable against one.", "The values with spin–orbit coupling rest on a further run, with no atom moved. All the others leave it out. In our tests on six compounds, our DFT code and VASP differed by 0.01 eV per atom on average in the coupling's effect on the formation energy.", "The hull is built from a list of measured and predicted phases of these elements, in the same method. Most of those were relaxed by a learned potential and then loosely by DFT, which in a few left the potential's cell as it was.", "The density takes Pm's mass number as 145.", "Our list of phases has no other structure of this formula, so none was compared.", "Pm is calculated as trivalent, with its 4f electrons held in the core, so their moment and levels are left out. Its PAW file is pslibrary's, regenerated with an added f projector that was set by agreement with VASP.", "Holding 4f in the core leaves false steps in formation energy from one lanthanide to the next. The energy above the hull mostly cancels these steps. A frozen 4f shell overstates the lanthanides' contraction. In our r²SCAN tests against measured cells, insulators' volumes were typically 2% too large with Pr or Nd and 1 to 2% too small with Dy to Tm, against 0.5% too large with Y, La or Lu.", "Promethium has no stable isotope, so this crystal is radioactive.", "The gap in r²SCAN+rVV10 is usually too narrow, but the 4f levels that are left out, above all Pr's and Tb's, can really lie inside a wide gap, and make the real one narrower still.", "Its values with spin–orbit coupling are our DFT code's without it, plus the changes that VASP finds in r²SCAN, since our DFT code can't add it with our PAW files that hold 4f electrons in the core."], "structure": {"cell": {"a": 6.983, "c": 13.2}, "sites": [["Tl", "2b", 0, 0, 0], ["Pm", "2c", "1/3", "2/3", 0.25], ["Cd", "2d", "2/3", "1/3", 0.25], ["Cl", "12i", 0.0098, 0.3803, 0.6336]], "relaxed_in": "r²SCAN+rVV10", "before_relaxation": {"source": "a calculated one from the Alexandria database", "space_group": "P-31c", "cell": {"a": 7.057, "c": 13.976}, "sites": [["Tl", "2b", 0, 0, 0], ["Pm", "2c", "1/3", "2/3", 0.25], ["Cd", "2d", "2/3", "1/3", 0.25], ["Cl", "12i", 0.0067, 0.3757, 0.6399]]}}, "values": {"formation_energy_eV_per_atom": -1.916, "energy_above_hull_meV_per_atom": 76, "band_gap_eV": 3.91, "gap_is_direct": true, "least_direct_gap_eV": 3.91, "density_g_per_cm3": 4.02, "volume_Å3_per_atom": 30.97, "magnetic_order_without_4f_moments": "none", "formation_energy_with_spin_orbit_eV_per_atom": -1.897, "band_gap_with_spin_orbit_eV": 3.87, "least_direct_gap_with_spin_orbit_eV": 3.87, "dimensions_of_bonding": 3, "is_polar": false, "nearest_neighbours_Å": {"Cd–Cl": 2.64, "Pm–Cl": 2.72, "Tl–Cl": 3.16}, "neighbours": {"Tl": "6 Cl at 3.16 Å [TlCl₆ octahedron]", "Pm": "6 Cl at 2.72 Å [PmCl₆ octahedron, angles 81 to 98°]", "Cd": "6 Cl at 2.64 Å [CdCl₆ octahedron, angles 84 to 98°]", "Cl": "1 Cd at 2.64 Å, 1 Pm at 2.72 Å and 1 Tl at 3.16 Å"}, "lowest_mixture_of_other_formulas": [{"formula": "TlCdCl3", "space_group": "Pnma", "share_of_atoms": 0.556, "formation_energy_eV_per_atom": -1.38, "structure_is_from": "the Materials Project"}, {"formula": "PmCl3", "space_group": "P6_3/m", "share_of_atoms": 0.444, "formation_energy_eV_per_atom": -2.756, "structure_is_by_analogy": true}], "energy_above_that_mixture_meV_per_atom": 76}, "notes_on_the_results": {"notes": ["Through its 6 Cl, Tl shares corners with 6 Pm and 6 Cd. Through its 6 Cl, Pm shares edges with 3 Cd, and corners with 6 Tl. Through its 6 Cl, Cd shares edges with 3 Pm, and corners with 6 Tl.", "The formation energy is relative to hcp Tl, double hcp Pm, hcp Cd and Cl₂ molecules.", "No moments survive from a start with parallel spins.", "The band gap is direct, at Γ.", "In VASP's r²SCAN, the gap with spin–orbit coupling is 3.93 eV, against 3.96 eV without it."], "on_the_method": {"known_error": "On compounds with a large volume per atom in our tests, it missed measured formation enthalpies by 0.06 eV per atom and volumes by 1.7% on average. Its competing phases and elements may have used any of our builds. Put on one zero, their energies agreed within 0.13 meV per atom in nine of ten, but about one magnetic run in fifty ended in another state."}}, "run_times": {"relaxation_and_ground_state": ["The learned potential PET-OMat, first guess at the structure, which DFT may not use (18 atoms): 11 s on 4 vCPUs (Intel Xeon).", "Our DFT code, r²SCAN+rVV10 single point (18 atoms, 32 k-points, spin-polarised): 10 s on 16 vCPUs (Intel Xeon).", "Our DFT code, r²SCAN+rVV10 relaxation, 2 runs (18 atoms): 13 s (75 k-points, 2 steps) and 23 s (32 k-points, 7 steps) on 16 vCPUs (Intel Xeon).", "Our DFT code, r²SCAN+rVV10 single point with band energies, 2 runs (18 atoms, 32 k-points): 5 s (bands at 24 k-points) and 14 s (bands at 9 k-points) on 16 vCPUs."]}}